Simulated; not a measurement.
{"formula": "Mg4ZnSe5", "space_group": "R3m", "property": "point defect", "of": {"defect": "interstitial Mg"}, "method": {"name": "r²SCAN+rVV10 supercell at one k-point, searched from several starting structures in PBEsol, corrected for its size, and set against HSE06's band edges", "program": "VASP 6.6.1, with our DFT code for the band edges and the permittivity, and pydefect 0.10.1 for the correction", "known_error": "This sort of defect wasn't checked systematically, but donors' levels deeper than 0.1 eV were 0.4 eV from measured ones on average, and anion vacancies' 0.6 eV; formation energies were 0.5 eV off for Schottky and Frenkel pairs, nearly all in halides, and a like calculation of neutral oxygen vacancies was 0.8 eV off."}, "notes": ["Charges from +2 to 0 were calculated, in a supercell of 70 atoms whose images lie 11.0 Å apart. There, at one mean-value k-point, away from Γ, VASP relaxed six defect structures with PBEsol, and then, with r²SCAN+rVV10, the best at each charge that the defect held. A relaxation stops, often at its first step in the second functional, once it is predicted to gain under 4 meV more in the first or 8 meV in the second, and that gain is counted. One that runs out of steps may have up to 50 meV left. The size correction (after Kumagai and Oba) uses a static permittivity of 7.0 to 7.3 by axis.", "Only its likeliest places were calculated, so a lower one may have been missed. Only the nearest neighbours are listed, so longer bonds may be left out. HSE06 often makes so wide a gap too narrow, by a few tenths of an eV or, in the widest, by over 2 eV, so levels may lie further from one edge or both than is given, and one just inside the true gap may be missed. The edges' error also passes into the formation energies of charged states, and of those with a shallow or localised carrier.", "The remaining notes are on the crystal's structure and ground state.", "The gap in r²SCAN+rVV10 is typically 20 to 30% too narrow, by our tests."], "caution": "Some of these results are doubtful; see the notes after them.", "values": {"host_band_gap_eV": 3.05, "stable_charges": [2, 1], "further_charges_may_be_stable": true, "transition_levels": [{"charges": "+2/+1", "above_valence_band_eV": null, "below_conduction_band_eV": null}], "formation_energy_with_fermi_level_at_valence_band_top_eV": {"+2": -1.81, "+1": null}, "formation_energy_with_fermi_level_in_mid_gap_eV": 1.24, "growth_for_these_energies": {"favours_the_defect": "most", "chemical_potentials_from_elements_at_0_K_eV": {"Mg": -1.29}, "in_equilibrium_with": ["the phases into which the crystal would decompose, in its place", "elemental Zn", "solid MgSe from the Materials Project", "solid ZnSe from the Materials Project"]}, "opposite_growth": {"chemical_potentials_from_elements_at_0_K_eV": {"Mg": -2.88}, "in_equilibrium_with": ["the phases into which the crystal would decompose, in its place", "solid MgSe from the Materials Project", "solid MgSe₂ from the Materials Project"], "adds_to_formation_energy_eV": 1.59}, "unpaired_electrons": {"+2": 0, "+1": 1}}, "structure": {"cell": {"a": 4.146, "c": 50.966}, "sites": [["Mg", "3a", 0, 0, 0], ["Mg", "3a", 0, 0, 0.1979], ["Mg", "3a", 0, 0, 0.4011], ["Mg", "3a", 0, 0, 0.5989], ["Zn", "3a", 0, 0, 0.7994], ["Se", "3a", 0, 0, 0.1475], ["Se", "3a", 0, 0, 0.3508], ["Se", "3a", 0, 0, 0.5486], ["Se", "3a", 0, 0, 0.7514], ["Se", "3a", 0, 0, 0.9497]], "relaxed_in": "r²SCAN+rVV10", "starting_structure": "a calculated one from the Alexandria database"}, "ground_state": {"method": "r²SCAN+rVV10", "program": "our DFT code", "energy_above_hull_meV_per_atom": 30, "magnetic_order": "none"}, "notes_on_the_results": {"notes": ["Aligned by the mean electrostatic potential, HSE06's valence-band top lies 0.35 eV below r²SCAN+rVV10's, and its conduction-band bottom 0.17 eV above r²SCAN+rVV10's, whose gap is 2.53 eV with the supercell's settings. Unless it is said below, a deep level stays put while those edges move, so its depth changes by that edge's shift.", "It isn't known whether the defect can turn negative.", "At a charge of +2, it has 4 Se at 2.44 to 2.50 Å. At a charge of +1 the defect has the localised electron. 35% of its orbital is on one Zn, with 48% in all on four Se nearby. The Zn's 4 bonds to Se, of 2.44 to 2.65 Å, lengthen by between 0.03 and 0.68 Å.", "These energies put the crystal 30 meV per atom above its competing phases of other formulas, which is within the functional's error, so it is taken as level with them, which narrows the chemical potentials' range or fixes them. From its element at 0 K, whatever else that would form, it costs 1.29 eV less.", "The following capture's numbers are only for information, and aren't settled, since the energy of one of its two charges isn't. At a charge of +1 the defect can capture a hole from the valence-band top, which frees 2.32 eV. The atoms then move, by 8.2 amu^½ Å in mass-weighted distance, and give 1.13 eV to phonons, so the emission peaks at 1.19 eV. Of that relaxation, 0.11 eV is the correction for the cell's size, mostly for the ions' polarisation beyond it. The motion and its forces are only those within the cell. By the forces that set off that motion, the phonons' mean energy is 21 meV, and so the Huang–Rhys factor is 55. That makes the band 0.36 eV wide at half its height in the cold, and 0.58 eV at 300 K. The two states' parabolas cross 0.32 eV up, which is the classical barrier to capture without light. Any error in HSE06's gap passes into these energies.", "These further numbers aren't settled. By r²SCAN+rVV10's own states, at +2, +1 and 0, without the trapped one, (+1/0) lies 0.27 eV inside the conduction band.", "At a charge of +1 the electron is loosely trapped. In our tests such ones came out up to 1.1 eV deeper than in HSE06, so that charge's energy and levels aren't settled. Whether a charge more negative than +1 is stable isn't known, since that turns on an energy that this method can't give.", "These numbers aren't settled, and are only for information. With the Fermi level at the valence-band top, the formation energy came out at 0.51 eV at a charge of +1 and 3.51 eV or less at 0. A bound isn't a run's energy, but that of the next charge with a weakly bound carrier added. A localised carrier's energy is from an orbital of the distorted cell without it, and moves with its band edge from r²SCAN to HSE06. Counted from the valence-band top, the runs put the level (+2/+1) at 2.32 eV.", "With the Fermi level less than 0.91 eV above the valence-band top its energy is below zero, so it would form until it had pushed the Fermi level back."]}, "run_times": {"this_property": ["Our DFT code, r²SCAN single point, 2 runs (10 atoms): 6 s (49 k-points) and 10 s (196 k-points) on 4 vCPUs (AMD EPYC 9R45).", "Our DFT code, r²SCAN single point with band energies, 3 runs (10 atoms): from 6 s (49 k-points, bands at 3 k-points) to 13 s (49 k-points, bands at 28 k-points) on 4 vCPUs, summing to 28 s.", "Our DFT code, HSE06 single point (10 atoms, 49 k-points): 31 s on 16 vCPUs (Intel Xeon).", "Our DFT code, r²SCAN DFPT Γ-point phonons, permittivity and Born charges with their ground state (10 atoms, 100 k-points, further k-points of its own for the field's response): 3.6 min on 4 vCPUs (Intel Xeon).", "pydefect, finite-size charge corrections, 9 runs: 2 to 3 s each on 4 vCPUs, summing to 22 s.", "Its runs, timed or not, include those on the perfect crystal, and any on an element, but not those behind its hull of competing phases."]}}